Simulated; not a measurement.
{"formula": "SrMoON2", "space_group": "Pmc2_1", "property": "relaxed structure and formation energy", "method": {"name": "r²SCAN", "program": "dft", "known_error": "On compounds other than oxides and halides in our tests, it missed measured formation enthalpies by 0.06 eV per atom and volumes by 1.6% on average. Its competing phases and elements may have used any of our builds. Put on one zero, their energies agreed within 0.13 meV per atom in nine of ten, but about one magnetic run in fifty ended in another state."}, "notes": ["The hull is built from a list of measured and predicted phases of these elements, in the same method. Most of those were relaxed by a learned potential and then loosely by DFT, which in a few left the potential's cell as it was.", "In our tests the cohesive energies of 22 transition metals missed by 0.4 eV per atom on average, and a compound carries its elements' errors in proportion.", "A label such as N1 counts that element's sites, in the structure's order.", "The formation energy is relative to fcc Sr (ferromagnetic in r²SCAN, unlike the real metal; the moments lower that metal by about 8 meV per Sr atom), bcc Mo, O₂ molecules and N₂ molecules.", "Our list of phases has no other structure of this formula, so none was compared."], "values": {"formation_energy_eV_per_atom": -1.441, "energy_above_hull_meV_per_atom": 29, "cohesive_energy_eV_per_atom": 5.41, "band_gap_eV": 0.83, "gap_is_direct": false, "least_direct_gap_eV": 1.18, "density_g_per_cm3": 5.53, "volume_Å3_per_atom": 13.66, "magnetic_order": "none", "dimensions_of_bonding": 3, "is_polar": true, "nearest_neighbours_Å": {"Mo–N": 1.75, "Mo–O": 1.9, "Sr–N": 2.58}, "neighbours": {"Sr": "4 N (1 at 2.58, 1 at 2.66 and 2 at 2.72 Å) and 4 O (2 at 2.64 and 2 at 2.72 Å) [4 more N at 3.48 to 3.53 Å]", "Mo": "4 N (1 at 1.75, 2 at 1.95 and 1 at 2.19 Å) and 1 O at 1.90 Å [MoN₄O square pyramid]", "O": "1 Mo at 1.90 Å and 4 Sr (2 at 2.64 and 2 at 2.72 Å)", "N1": "2 Mo at 1.75 and 2.19 Å (150° apart) and 2 Sr at 2.72 Å", "N2": "2 Mo at 1.95 Å (145° apart) and 2 Sr at 2.58 and 2.66 Å"}, "shortest_distances_of_other_pairs_Å": {"Sr–Mo": 3.51, "Sr–Sr": 3.71, "Mo–Mo": 3.72}, "lowest_mixture_of_other_formulas": [{"formula": "SrMoO2N", "space_group": "Pmma", "share_of_atoms": 0.5, "formation_energy_eV_per_atom": -2.136, "structure_is_from": "our own calculations"}, {"formula": "Sr2Mo2N5", "space_group": "Pmm2", "share_of_atoms": 0.45, "formation_energy_eV_per_atom": -0.892, "structure_is_by_analogy": true}, {"formula": "N2", "space_group": "Pa-3", "share_of_atoms": 0.05, "formation_energy_eV_per_atom": -0.016, "structure_is_from": "the Materials Project"}], "energy_above_that_mixture_meV_per_atom": 29}, "structure": {"cell": {"a": 3.722, "b": 6.117, "c": 5.998}, "sites": [["Sr", "2b", 0.5, 0.1789, 0], ["Mo", "2a", 0, 0.3084, 0.5001], ["O", "2a", 0, 0.073, 0.7069], ["N", "2a", 0, 0.4574, 0.168], ["N", "2b", 0.5, 0.2494, 0.4243]], "relaxed_in": "r²SCAN", "before_relaxation": {"source": "a calculated one from the Open Quantum Materials Database", "space_group": "Pmc2_1", "cell": {"a": 7.717, "b": 5.825, "c": 5.828}, "sites": [["Sr", "2a", 0, 0.2177, 0], ["Sr", "2b", 0.5, 0.221, 0.0046], ["Mo", "4c", 0.2488, 0.2807, 0.5138], ["O", "4c", 0.2654, 0.025, 0.7213], ["N", "2a", 0, 0.2238, 0.4521], ["N", "2b", 0.5, 0.2784, 0.4519], ["N", "4c", 0.2352, 0.4858, 0.2101]]}}, "notes_on_the_results": {"notes": ["DFT reaches this structure both by itself and after a learned potential has taken the relaxation's first steps. No distortion of lower symmetry was looked for, except any that an order of spins or orbitals brings, so the crystal may be unstable against one.", "The crystal's relaxation began in space group Pmc2_1 with 20 atoms in the primitive cell, and ended within 0.03 Å of a smaller cell in that group.", "Through its 4 O and 4 N, Sr shares faces with 4 Sr, edges with 4 Mo, and corners with 4 Sr and 4 Mo. Through its 1 O and 4 N, Mo shares edges with 4 Sr, and corners with 4 Sr and 4 Mo (Mo–N–Mo 145 to 150°).", "No moments survive from a start with parallel spins.", "The band gap is indirect, from a point near k = (0.5, 0.5, 0.45) to Γ. The least direct gap lies at Γ. Here k is in the reciprocal axes of the conventional cell.", "At its size, the gap in r²SCAN is typically 20 to 40% too narrow, by our tests, and can be under half the real one."]}, "run_times": {"relaxation_and_ground_state": ["The learned potential PET-MAD, first guess at the structure, which DFT may not use (20 atoms): 16 s on 4 vCPUs (Intel Xeon).", "r²SCAN single point, 6 runs: from 15 s (10 atoms, 72 k-points, spin-polarised) to 38 s (20 atoms, 150 k-points) on 4 vCPUs (Intel Xeon), summing to 2.1 min.", "r²SCAN single point, 2 runs (20 atoms, 192 k-points): 13 to 20 s each on 16 vCPUs (Intel Xeon).", "r²SCAN relaxation (20 atoms, 72 k-points, 11 steps): 20 s on 16 vCPUs (Intel Xeon).", "r²SCAN relaxation, 2 runs: 9 s (10 atoms, 128 k-points, 2 steps) and 34 s (20 atoms, 36 k-points, 10 steps) on 4 vCPUs (Intel Xeon).", "r²SCAN single point with band energies (10 atoms, 160 k-points, bands at 177 k-points): 7 s on 16 vCPUs (Intel Xeon).", "r²SCAN single point with band energies, 2 runs (10 atoms, 160 k-points): 7 s (bands at 7 k-points) and 10 s (bands at 36 k-points) on 4 vCPUs (Intel Xeon).", "Together these used 29 vCPU-minutes."]}}